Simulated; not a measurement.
{"formula": "CrPt3Cu2", "space_group": "Cmmm", "property": "electric field gradients and quadrupole couplings", "method": {"name": "r²SCAN", "program": "dft", "known_error": "These runs use the DFT code's usual PAW data, as the ground state did."}, "notes": ["The gradients are for atoms at rest. Vzz is the tensor's principal value of largest size. A coupling is the size of eQVzz/h, for the isotope's tabulated quadrupole moment Q (Stone, IAEA, INDC(NDS)-0833, 2021). A site's number counts its element's sites in the structure's order.", "Spin–orbit coupling is left out, which can move the gradients at and beside Pt. In our tests it moved some heavy elements' by next to nothing, and Bi's in Bi₂Se₃ by over half.", "The gradients are those of the magnetic state, whose order, uneven filling of the orbitals or slight distortion can give a site a gradient or an asymmetry that the structure's symmetry forbids. Where it makes a site's atoms differ, the largest is given. An NQR line leaves out the hyperfine field of that order, which would split it.", "The remaining notes are on the crystal's structure and ground state.", "r²SCAN puts the magnetic metals Cr, Fe and Co too low in energy beside many of their compounds, so one that has been made can seem unstable, most of all where that element is among its competing phases.", "r²SCAN can give a metal moments that are too large, or that the real one lacks, and can choose the wrong order."], "caution": "Some of these results are doubtful; see the notes after them.", "structure": {"cell": {"a": 3.906, "b": 11.708, "c": 7.21}, "sites": [["Cr", "4i", 0, 0.165, 0], ["Pt", "4k", 0, 0, 0.2528], ["Pt", "8n", 0, 0.334, 0.2494], ["Cu", "2b", 0.5, 0, 0], ["Cu", "2c", 0.5, 0, 0.5], ["Cu", "4j", 0, 0.1692, 0.5]], "relaxed_in": "r²SCAN", "starting_structure": "a calculated one from the Alexandria database"}, "values": {"sites": {"Cr": {"Vzz_1e21_V_per_m2": -0.24, "asymmetry": 0.22, "isotope": "53Cr", "quadrupole_coupling_size_MHz": 0.873, "highest_NQR_line_MHz": 0.44}, "Pt1": {"Vzz_1e21_V_per_m2": 10.0, "asymmetry": 0.59, "Vzz_axis": "along c"}, "Pt2": {"Vzz_1e21_V_per_m2": 10.7, "asymmetry": 0.36, "Vzz_axis": "at 55° to its shortest bond (to Cu)"}, "Cu1": {"Vzz_1e21_V_per_m2": -1.27, "asymmetry": 0.27, "isotope": "63Cu", "quadrupole_coupling_size_MHz": 6.74, "highest_NQR_line_MHz": 3.41}, "Cu2": {"Vzz_1e21_V_per_m2": 1.14, "asymmetry": 0.94, "isotope": "63Cu", "quadrupole_coupling_size_MHz": 6.04, "highest_NQR_line_MHz": 3.44}, "Cu3": {"Vzz_1e21_V_per_m2": 0.51, "asymmetry": 0.05, "isotope": "63Cu", "quadrupole_coupling_size_MHz": 2.72, "highest_NQR_line_MHz": 1.36}}}, "ground_state": {"method": "r²SCAN", "program": "dft", "energy_above_hull_meV_per_atom": 2, "magnetic_order": "antiferromagnetic"}, "notes_on_the_results": {"notes": ["By Löwdin's projections in the DFT code, Pt1's d orbitals hold 9.08 electrons, and dxy + dx²−y² − (dxz + dyz)/2 − dz² is −0.09, with z along the axis of Vzz; Pt2's d orbitals hold 9.07 electrons, and dxy + dx²−y² − (dxz + dyz)/2 − dz² is −0.07, with z along the axis of Vzz. These counts move charge from anions to cations, so they compare only between sites with like neighbours, and to about 0.03 electron. A positive imbalance makes Vzz more positive, but uneven p orbitals, which aren't counted, often outweigh it.", "The gradient at Pt1 and Pt2 is what is left of large parts that cancel.", "At Cr, Cu1, Cu2 and Cu3, a coarser mesh of k-points may change the gradient by up to a quarter, or by 0.04 × 10²¹ V/m² where it is small.", "We haven't compared a gradient at Pt1 and Pt2 with measurement, so the known error doesn't cover it.", "Where the asymmetry is near 1, Vzz's sign and axis say little."]}, "run_times": {"this_property": ["r²SCAN single point with electric field gradients (24 atoms, 576 k-points, spin-polarised): 7.0 min on 16 vCPUs (Intel Xeon).", "r²SCAN single point with electric field gradients on a coarser k-mesh as a check (24 atoms, 324 k-points, spin-polarised): 2.5 min on 16 vCPUs (Intel Xeon).", "r²SCAN single point (24 atoms, 324 k-points, spin-polarised): 2.3 min on 16 vCPUs (Intel Xeon).", "Together these used 3.1 vCPU-hours."]}}